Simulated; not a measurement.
{"formula": "CaAl2Se4", "space_group": "Cccm", "property": "shifts of the vibrations at Γ with pressure", "method": {"name": "harmonic modes at Γ, from force constants by displacements in r²SCAN+rVV10, in cells with 2% less and more volume, with the shape and atoms relaxed", "program": "The DFT code, with our own scripts for the modes and their slopes", "known_error": "In our tests on 14 insulators without moments, half of 62 measured slopes, all under 10 cm⁻¹ per GPa, were met within 0.4, and nine in ten within 1.1."}, "notes": ["A Grüneisen parameter is −d ln ν/d ln V, and a slope is that times the frequency over the bulk modulus, both at zero pressure and 0 K.", "Under 50 cm⁻¹ neither a Grüneisen parameter nor a slope counts as a value, since a small error in the forces can change them much.", "In our tests, two codes' Grüneisen parameters differed by up to 0.15 for lines above 170 cm⁻¹, and mostly by up to 0.4 for those from 90 to 150, and none under 90 was compared. For a line near 90 cm⁻¹ that pressure softens fast, they were −5.9 and −4.4.", "Polar modes are taken at their transverse frequencies.", "The remaining notes are on the crystal's structure and ground state.", "The gap in r²SCAN+rVV10 is typically 20 to 30% too narrow, by our tests."], "caution": "The crystal's structure or ground state is in some doubt; see the notes after the results.", "values": {"highest_mode_slope_cm-1_per_GPa": 5.2, "highest_mode_gruneisen_parameter": 0.46, "least_gruneisen_parameter_of_modes_from_50_cm-1": 0.1, "modes": [{"frequency_cm-1": 47, "symmetry": "B3u", "allowed_in": "infrared", "gruneisen_parameter": null, "slope_cm-1_per_GPa": null, "kinetic_energy_and_motion": "Se 85%"}, {"frequency_cm-1": 67, "symmetry": "B2u", "allowed_in": "infrared", "gruneisen_parameter": 2.0, "slope_cm-1_per_GPa": 3.4, "kinetic_energy_and_motion": "Se 84%, Al 16%"}, {"frequency_cm-1": 69, "symmetry": "B2g", "allowed_in": "Raman", "gruneisen_parameter": 1.8, "slope_cm-1_per_GPa": 3.2, "kinetic_energy_and_motion": "Se 83%, Ca 16%"}, {"frequency_cm-1": 72, "symmetry": "B3g", "allowed_in": "Raman", "gruneisen_parameter": 0.1, "slope_cm-1_per_GPa": 0.2, "kinetic_energy_and_motion": "Ca 55%, Se 45%"}, {"frequency_cm-1": 82, "symmetry": "B3g", "allowed_in": "Raman", "gruneisen_parameter": 0.3, "slope_cm-1_per_GPa": 0.7, "kinetic_energy_and_motion": "Se 82%"}, {"frequency_cm-1": 91, "symmetry": "Au", "allowed_in": "neither Raman nor infrared", "gruneisen_parameter": 2.0, "slope_cm-1_per_GPa": 4.6, "kinetic_energy_and_motion": "Se 80%, Al 20%"}, {"frequency_cm-1": 98, "symmetry": "B3u", "allowed_in": "infrared", "gruneisen_parameter": 1.5, "slope_cm-1_per_GPa": 3.7, "kinetic_energy_and_motion": "Ca 72%, Se 24%"}, {"frequency_cm-1": 98, "symmetry": "B2g", "allowed_in": "Raman", "gruneisen_parameter": 1.6, "slope_cm-1_per_GPa": 4.0, "kinetic_energy_and_motion": "Se 81%, Ca 19%"}, {"frequency_cm-1": 106, "symmetry": "B3g", "allowed_in": "Raman", "gruneisen_parameter": 1.8, "slope_cm-1_per_GPa": 4.9, "kinetic_energy_and_motion": "Se 86%"}, {"frequency_cm-1": 115, "symmetry": "B3g", "allowed_in": "Raman", "gruneisen_parameter": 2.7, "slope_cm-1_per_GPa": 8.0, "kinetic_energy_and_motion": "Se 69%, Ca 25%"}, {"frequency_cm-1": 118, "symmetry": "B2u", "allowed_in": "infrared", "gruneisen_parameter": 1.8, "slope_cm-1_per_GPa": 5.4, "kinetic_energy_and_motion": "Ca 52%, Se 43%"}, {"frequency_cm-1": 120, "symmetry": "B1u", "allowed_in": "infrared", "gruneisen_parameter": 0.9, "slope_cm-1_per_GPa": 2.8, "kinetic_energy_and_motion": "Se 65%, Ca 27%"}, {"frequency_cm-1": 122, "symmetry": "B2g", "allowed_in": "Raman", "gruneisen_parameter": 0.6, "slope_cm-1_per_GPa": 1.8, "kinetic_energy_and_motion": "Se 65%, Ca 19%, Al 16%"}, {"frequency_cm-1": 123, "symmetry": "Au", "allowed_in": "neither Raman nor infrared", "gruneisen_parameter": 0.7, "slope_cm-1_per_GPa": 2.3, "kinetic_energy_and_motion": "Se 98%"}, {"frequency_cm-1": 123, "symmetry": "B1g", "allowed_in": "Raman", "gruneisen_parameter": 0.2, "slope_cm-1_per_GPa": 0.7, "kinetic_energy_and_motion": "Se 77%, Al 22%"}, {"frequency_cm-1": 126, "symmetry": "Ag", "allowed_in": "Raman", "gruneisen_parameter": 0.3, "slope_cm-1_per_GPa": 1.0, "kinetic_energy_and_motion": "Se 78%, Al 22%"}, {"frequency_cm-1": 136, "symmetry": "B3u", "allowed_in": "infrared", "gruneisen_parameter": 1.6, "slope_cm-1_per_GPa": 5.6, "kinetic_energy_and_motion": "Se 79%, Ca 17%"}, {"frequency_cm-1": 138, "symmetry": "B2g", "allowed_in": "Raman", "gruneisen_parameter": 3.4, "slope_cm-1_per_GPa": 12.1, "kinetic_energy_and_motion": "Se 50%, Ca 46%"}, {"frequency_cm-1": 138, "symmetry": "B2u", "allowed_in": "infrared", "gruneisen_parameter": 2.4, "slope_cm-1_per_GPa": 8.4, "kinetic_energy_and_motion": "Se 62%, Ca 36%"}, {"frequency_cm-1": 157, "symmetry": "B1u", "allowed_in": "infrared", "gruneisen_parameter": 2.7, "slope_cm-1_per_GPa": 11.1, "kinetic_energy_and_motion": "Ca 63%, Se 37%"}, {"frequency_cm-1": 173, "symmetry": "B1g", "allowed_in": "Raman", "gruneisen_parameter": 1.38, "slope_cm-1_per_GPa": 6.1, "kinetic_energy_and_motion": "Ca 76%, Se 19%"}, {"frequency_cm-1": 178, "symmetry": "B1g", "allowed_in": "Raman", "gruneisen_parameter": 0.62, "slope_cm-1_per_GPa": 2.9, "kinetic_energy_and_motion": "Se 75%, Ca 18%"}, {"frequency_cm-1": 179, "symmetry": "B3u", "allowed_in": "infrared", "gruneisen_parameter": 0.39, "slope_cm-1_per_GPa": 1.8, "kinetic_energy_and_motion": "Se 100%"}, {"frequency_cm-1": 180, "symmetry": "Ag", "allowed_in": "Raman", "gruneisen_parameter": 0.33, "slope_cm-1_per_GPa": 1.5, "kinetic_energy_and_motion": "Se 87%"}, {"frequency_cm-1": 189, "symmetry": "B2u", "allowed_in": "infrared", "gruneisen_parameter": 0.74, "slope_cm-1_per_GPa": 3.6, "kinetic_energy_and_motion": "Se 97%"}, {"frequency_cm-1": 218, "symmetry": "Ag", "allowed_in": "Raman", "gruneisen_parameter": 0.44, "slope_cm-1_per_GPa": 2.5, "kinetic_energy_and_motion": "Se 99%"}, {"frequency_cm-1": 221, "symmetry": "B1g", "allowed_in": "Raman", "gruneisen_parameter": 0.58, "slope_cm-1_per_GPa": 3.3, "kinetic_energy_and_motion": "Se 94%"}, {"frequency_cm-1": 298, "symmetry": "Ag", "allowed_in": "Raman", "gruneisen_parameter": 0.53, "slope_cm-1_per_GPa": 4.0, "kinetic_energy_and_motion": "Al 77%, Se 23%; stretches Al–Se"}, {"frequency_cm-1": 299, "symmetry": "B1g", "allowed_in": "Raman", "gruneisen_parameter": 0.58, "slope_cm-1_per_GPa": 4.4, "kinetic_energy_and_motion": "Al 75%, Se 24%; stretches Al–Se"}, {"frequency_cm-1": 302, "symmetry": "B3g", "allowed_in": "Raman", "gruneisen_parameter": 0.55, "slope_cm-1_per_GPa": 4.3, "kinetic_energy_and_motion": "Al 82%, Se 18%; stretches Al–Se"}, {"frequency_cm-1": 304, "symmetry": "B2g", "allowed_in": "Raman", "gruneisen_parameter": 0.59, "slope_cm-1_per_GPa": 4.6, "kinetic_energy_and_motion": "Al 78%, Se 22%; stretches Al–Se"}, {"frequency_cm-1": 324, "symmetry": "B2u", "allowed_in": "infrared", "gruneisen_parameter": 0.22, "slope_cm-1_per_GPa": 1.8, "kinetic_energy_and_motion": "Al 81%, Se 19%; stretches Al–Se"}, {"frequency_cm-1": 324, "symmetry": "B3u", "allowed_in": "infrared", "gruneisen_parameter": 0.22, "slope_cm-1_per_GPa": 1.9, "kinetic_energy_and_motion": "Al 82%, Se 17%; stretches Al–Se"}, {"frequency_cm-1": 364, "symmetry": "B1u", "allowed_in": "infrared", "gruneisen_parameter": 0.34, "slope_cm-1_per_GPa": 3.2, "kinetic_energy_and_motion": "Al 79%, Se 21%; stretches Al–Se"}, {"frequency_cm-1": 374, "symmetry": "B2u", "allowed_in": "infrared", "gruneisen_parameter": 0.57, "slope_cm-1_per_GPa": 5.5, "kinetic_energy_and_motion": "Al 82%, Se 18%; stretches Al–Se"}, {"frequency_cm-1": 375, "symmetry": "B3u", "allowed_in": "infrared", "gruneisen_parameter": 0.54, "slope_cm-1_per_GPa": 5.3, "kinetic_energy_and_motion": "Al 82%, Se 17%; stretches Al–Se"}, {"frequency_cm-1": 396, "symmetry": "Au", "allowed_in": "neither Raman nor infrared", "gruneisen_parameter": 0.36, "slope_cm-1_per_GPa": 3.7, "kinetic_energy_and_motion": "Al 79%, Se 21%; stretches Al–Se"}, {"frequency_cm-1": 428, "symmetry": "Ag", "allowed_in": "Raman", "gruneisen_parameter": 0.48, "slope_cm-1_per_GPa": 5.3, "kinetic_energy_and_motion": "Al 88%; stretches Al–Se"}, {"frequency_cm-1": 439, "symmetry": "B1g", "allowed_in": "Raman", "gruneisen_parameter": 0.46, "slope_cm-1_per_GPa": 5.2, "kinetic_energy_and_motion": "Al 90%; stretches Al–Se"}], "bulk_modulus_GPa": 39, "percent_change_of_axes_for_1_percent_of_volume": {"a": 0.18, "b": 0.43, "c": 0.39}}, "structure": {"cell": {"a": 6.209, "b": 10.594, "c": 10.605}, "sites": [["Ca", "4a", 0, 0, 0.25], ["Al", "8l", 0.0013, 0.2613, 0], ["Se", "8k", 0.25, 0.25, 0.1724], ["Se", "8l", 0.2327, 0.9215, 0]], "relaxed_in": "r²SCAN+rVV10", "starting_structure": "a calculated one from the Materials Project"}, "ground_state": {"method": "r²SCAN+rVV10", "program": "dft", "energy_above_hull_meV_per_atom": 6, "magnetic_order": "none"}, "notes_on_the_results": {"notes": ["A separate calculation of its harmonic spectrum, by frozen waves, found no imaginary mode at its own wavevectors.", "The remaining notes are on the crystal's structure and ground state.", "The crystal lies 6 meV per atom above another structure of this formula, one from OQMD in space group Fddd."]}, "run_times": {"this_property": ["r²SCAN+rVV10 relaxation in a fixed cell, 6 runs (14 atoms, 108 k-points): from 7 s (1 step) to 23 s (4 steps) on 16 vCPUs (AMD EPYC), summing to 93 s.", "r²SCAN+rVV10 finite-difference Γ-point phonons with their ground state, 3 runs (14 atoms, 32 k-points): 67 to 81 s each on 16 vCPUs (Intel Xeon), summing to 3.6 min.", "Together these used 83 vCPU-minutes."]}}